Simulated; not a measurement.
{"formula": "Ba2ReF8", "space_group": "C2/m", "property": "refractive index and optical absorption", "method": {"name": "r²SCAN by independent particles, moved to HSE06's gap, without excitons, local fields, phonons or spin–orbit coupling", "program": "dft", "known_error": "We have no test on magnets, and in our tests on 54 other crystals with direct gaps over 1.2 eV, it missed the refractive index measured below the gap by 3% on average."}, "notes": ["In a magnet one shift for all transitions is crude, and those within an ion's own shell, which colour many such crystals, are missing. If p, d or f levels of Re form a band edge, spin–orbit coupling mixes them, which can brighten a weak or forbidden transition, though not one that parity forbids, and can shrink the spread between polarisations.", "Spin–orbit coupling, which is left out, may change the gap and this spectrum.", "The onsets share the error of HSE06's gap. In our one test on a magnet of a 4d or 5d metal HSE06's gap was about 2 eV wider than the measured one, and in 44 magnetic insulators of 3d metals it missed by 0.7 eV on average.", "The remaining notes are on the crystal's structure and ground state.", "With spin–orbit coupling a gap in r²SCAN is usually too narrow, so it needn't be nearer the real one than the gap without.", "The magnetic orders were compared without spin–orbit coupling, which is strong on Re, and can change which is lowest.", "r²SCAN can choose the wrong magnetic order, or give one to a crystal that really has none."], "caution": "Some of these results are doubtful; see the notes after them.", "values": {"refractive_index_at_long_wavelengths": 1.51, "electronic_permittivity": 2.28, "refractive_index_at_589_nm": 1.52, "refractive_index_at_589_nm_by_polarisation": {"along b": 1.5, "nearly perpendicular to the ab plane": 1.52, "at 3° from a": 1.54}, "birefringence_at_long_wavelengths": 0.035, "birefringence_at_589_nm": 0.037, "abbe_number": 74, "onset_of_direct_absorption_at_1_per_μm_eV": 4.28, "onset_above_band_gap_eV": 0.24, "onset_of_direct_absorption_at_10_per_μm_eV": 8.14, "direct_absorption_at_589_nm_per_μm": 0, "efficiency_of_an_ideal_solar_cell_0.5_μm_thick_by_direct_absorption_percent": 0.0}, "structure": {"cell": {"a": 10.742, "b": 8.02, "c": 4.936, "beta": 109.29}, "sites": [["Ba", "4i", 0.3359, 0, 0.6398], ["Re", "2a", 0, 0, 0], ["F", "4i", 0.1135, 0, 0.7647], ["F", "4i", 0.4116, 0, 0.1927], ["F", "8j", 0.1198, 0.1691, 0.2419]], "relaxed_in": "r²SCAN", "starting_structure": "a calculated one from the Alexandria database"}, "ground_state": {"method": "r²SCAN", "program": "dft", "energy_above_hull_meV_per_atom": 43, "magnetic_order": "antiferromagnetic"}, "notes_on_the_results": {"notes": ["Every transition is moved up by 1.49 eV, which makes the least direct gap 4.05 eV, as in HSE06. That is also its band gap, to within 0.02 eV.", "The transition across r²SCAN's least direct gap is forbidden or nearly so: its Kane energy 2|p|²/m is under 0.01 eV. No transition at that point up to 3.0 eV higher has a mean Kane energy of 1 eV.", "Some polarisation reaches 1 per μm at 4.26 eV, but from 4.37 to 5.92 eV none does, and only at 7.14 eV do they all. The first polarisation lies at 8° from c and the last at 11° from c, 4° apart. In between, the strongest absorption falls back to 0.00 per μm, at 4.77 eV.", "Up to 11 eV, the mean ε₂, smoothed by 0.1 eV, has peaks of 0.21 at 7.6 eV, 1.3 at 8.3 eV and 2.3 at 8.9 eV.", "A weaker band lies below the main absorption, and the onset at 1 per μm may be either's.", "The remaining notes are on the crystal's structure and ground state.", "Without a U, the gap in r²SCAN of a compound with moments on an open d shell can be several times too narrow."]}, "run_times": {"this_property": ["HSE06 single point with band energies (22 atoms, 18 k-points, bands at 5 k-points, spin-polarised): 72 s on 16 vCPUs (Intel Xeon).", "r²SCAN single point with independent-particle optics (22 atoms, 128 k-points, 201 bands, k·p interpolation between the k-points, spin-polarised): 2.9 min on 16 vCPUs (Intel Xeon).", "r²SCAN single point with independent-particle optics (22 atoms, 128 k-points, 1 k-point for the optics, 69 empty bands, spin-polarised): 39 s on 16 vCPUs (Intel Xeon).", "Together these used 75 vCPU-minutes."]}}